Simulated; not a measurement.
{"formula": "Ta0.722V0.278Si2", "space_group": "P6_222", "property": "random alloy", "of": {"alloy": "Ta1-xVxSi2", "x": 0.278}, "method": {"name": "r²SCAN on a special quasirandom cell of 54 atoms, at 0 K and without the entropy of mixing", "program": "The DFT code, and icet 4.0 for the arrangement", "known_error": "We have no test on such alloys, and in our tests on six alloys of two metals, the mixing energy missed the measured or fitted one by 17 meV per atom on average, and by 48 in Cu–Au."}, "notes": ["The distances are means over each shared site's 10 nearest atoms.", "The formation energy is relative to bcc Ta, bcc V and diamond Si.", "Our list of phases has no other structure of this formula, so none was compared."], "values": {"mixing_energy_meV_per_atom": 16.3, "interaction_parameter_eV_per_shared_site": 0.244, "formation_energy_eV_per_atom": -0.445, "net_spin_moment_μB_per_atom": 0.0, "density_g_per_cm3": 7.99, "volume_Å3_per_atom": 13.92, "volume_above_vegards_law_percent": 0.5, "mean_nearest_neighbour_distances_Å": {"Ta–Si": 2.68, "V–Si": 2.63}}, "structure": {"cell": {"a": 4.718, "c": 6.502}, "sites": [[{"Ta": 0.722, "V": 0.278}, "3c", 0.5, 0, 0], ["Si", "6i", 0.1594, 0.3188, 0]], "relaxed_in": "r²SCAN", "starting_structure": "one between the relaxed TaSi2 and VSi2, both begun in the structure of TaSi2, which is a calculated one from the Materials Project"}, "ground_state": {"method": "r²SCAN", "program": "dft", "energy_above_hull_meV_per_atom": 16}, "notes_on_the_results": {"notes": ["The mixing energy takes the end members on the cell's own k-points, and would be 16.5 meV per atom with them on their usual meshes. In our tests on small cells of metals, the k-points left errors of up to 4 meV per atom in the mixing energy.", "The cell's spins were started in the ferromagnetic order that was found for VSi2. No other start was tried, so a lower state may exist, and a real alloy's spins may be disordered. The mixing energy is taken from each end member's own lowest state, which for TaSi2 has no moments.", "The cell ended with next to no moment.", "The structure is the supercell's average, in TaSi2's symmetry, and the atoms lie up to 0.10 Å from its sites. A learned potential took the relaxation's first steps, and DFT finished it."]}, "run_times": {"this_property": ["r²SCAN single point, 16 runs: from 5 s (9 atoms, 384 k-points, light settings) to 1.8 min (9 atoms, 648 k-points, spin-polarised) on 4 vCPUs, summing to 11 min.", "r²SCAN single point, 4 runs: from 41 s (18 atoms, 192 k-points, spin-polarised, light settings) to 4.3 min (54 atoms, 108 k-points) on 16 vCPUs, summing to 7.0 min.", "r²SCAN relaxation, 2 runs (9 atoms, 384 k-points): 24 s (5 steps) and 44 s (4 steps) on 4 vCPUs (AMD EPYC).", "r²SCAN relaxation, 2 runs (54 atoms, 60 k-points, spin-polarised, 5 steps): 31 to 32 min each on 16 vCPUs (Intel Xeon).", "r²SCAN single point with band energies (9 atoms, 384 k-points, bands at 152 k-points): 22 s on 4 vCPUs (AMD EPYC).", "r²SCAN single point with band energies (9 atoms, 968 k-points, bands at 182 k-points, spin-polarised): 43 s on 16 vCPUs (AMD EPYC).", "r²SCAN single point with density of states (9 atoms, 180 k-points, 1,440-point k-mesh for the density of states): 8 s on 4 vCPUs (AMD EPYC).", "r²SCAN+SOC single point with density of states (9 atoms, 180 k-points, 1,440-point k-mesh for the density of states): 19 s on 16 vCPUs (AMD EPYC).", "The learned potential PET-OMat, first guess at the structure, which DFT may not use (9 atoms): 9 s on 4 vCPUs (AMD EPYC).", "The learned potential PET-OMat, relaxations of the shaken end members, with the choice of their supercell (54 atoms): 22 s on 4 vCPUs (AMD EPYC).", "icet and the learned potential PET-OMat, search for a special quasirandom structure, and its relaxation to start DFT from (54 atoms): 23 s on 4 vCPUs (AMD EPYC).", "Together these used 20 vCPU-hours.", "Of these, the runs added for a random alloy's supercell used 20 vCPU-hours.", "Its runs, timed or not, include those on its pure end members."]}}